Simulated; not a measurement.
{"formula": "MgNi4Au", "space_group": "F-43m", "property": "Bader charges", "method": {"name": "r²SCAN, with Bader's analysis of the density", "program": "our DFT code", "known_error": "In our tests on over 100 crystals, our DFT code's and VASP's mean charges of an element differed by 0.01 e in the median, and by about 0.3 e at most, in perchlorates, where our DFT code's match a calculation with all the electrons."}, "notes": ["A Bader charge is not an oxidation state: in a salt it's usually smaller, and in an alloy it also counts how the atoms share the space.", "Our own script averages the atoms' charges, and gives any maximum of the density on a bond between two like atoms of a non-metal or metalloid to those atoms.", "Electrons between the atoms, as in an electride, count as an atom's unless the density has a maximum there.", "The values leave out spin–orbit coupling."], "caution": "The crystal's structure or ground state is in some doubt; see the notes after the results.", "values": {"mean_charges_e": {"Mg": 1.64, "Ni": -0.23, "Au": -0.74}, "mean_basin_volumes_Å3": {"Mg": 5.3, "Ni": 12.6, "Au": 20.5}}, "structure": {"cell": {"a": 6.725}, "sites": [["Mg", "4a", 0, 0, 0], ["Ni", "16e", 0.6249, 0.6249, 0.6249], ["Au", "4c", 0.25, 0.25, 0.25]], "relaxed_in": "r²SCAN", "starting_structure": "a calculated one from the Alexandria database"}, "ground_state": {"method": "r²SCAN", "program": "our DFT code", "energy_above_hull_meV_per_atom": 124, "magnetic_order": "ferromagnetic"}, "notes_on_the_results": {"notes": ["The remaining notes are on the crystal's structure and ground state.", "DFT often gives a metal weak moments that the real one lacks, so this one's may not be real."]}, "run_times": {"this_property": ["Our DFT code, r²SCAN single point with Bader charges (6 atoms, 12×12×12 k-mesh, spin-polarised): 2.2 min on 4 vCPUs (Intel Xeon)."]}}